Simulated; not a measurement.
{"formula": "Sr2VMoO6", "space_group": "Fmm2", "property": "spontaneous polarisation and its reversal", "method": {"name": "r²SCAN+U (U = 1 eV on V and 2.7 eV on Mo), with a search for a non-polar structure from which the Berry phase could be followed, at 0 K", "program": "Our DFT code, with our own scripts for that search", "known_error": "The search can miss a real ferroelectric, as in our tests it did NaNO₂, which reverses by turning its groups."}, "notes": ["The remaining notes are on the crystal's structure and ground state.", "In r²SCAN+U, our DFT code puts Mo₂O₃, of which our lists have no measured sample, 0.2 eV per Mo below a mixture of Mo and MoO₂, with the metal at its fitted energy. VASP, whose U acts on other orbitals, puts it 0.1 eV above. So the energy of a reaction in which trivalent Mo changes its valence is unsure by a few tenths of an eV per Mo, which can bear on the energy above the hull.", "The gap in r²SCAN+U may be too narrow, but a U on Mo or W can also open a gap in a crystal that is really a metal.", "r²SCAN+U can choose the wrong magnetic order, or give one to a crystal that really has none."], "caution": "The crystal's structure or ground state is in some doubt; see the notes after the results.", "values": {"spontaneous_polarisation_μC_per_cm2": null, "switching_barrier_upper_bound_meV_per_atom": null, "polar_well_depth_upper_bound_meV_per_atom": null, "ideal_switching_field_upper_bound_MV_per_cm": null}, "structure": {"cell": {"a": 7.863, "b": 7.872, "c": 15.805}, "sites": [["Sr", "8b", 0.25, 0.25, 0], ["Sr", "8b", 0.25, 0.25, 0.2316], ["V", "4a", 0, 0, 0.1153], ["V", "4a", 0, 0, 0.6158], ["Mo", "4a", 0, 0, 0.3657], ["Mo", "4a", 0, 0, 0.8658], ["O", "4a", 0, 0, 0.2399], ["O", "4a", 0, 0, 0.4915], ["O", "4a", 0, 0, 0.7402], ["O", "4a", 0, 0, 0.9917], ["O", "8c", 0, 0.2487, 0.1156], ["O", "8c", 0, 0.249, 0.3659], ["O", "8d", 0.2388, 0, 0.6161], ["O", "8d", 0.2415, 0, 0.8655]], "relaxed_in": "r²SCAN+U (U = 1 eV on V and 2.7 eV on Mo)", "starting_structure": "a calculated one from the Materials Project"}, "ground_state": {"method": "r²SCAN+U", "program": "our DFT code", "energy_above_hull_meV_per_atom": 16, "magnetic_order": "antiferromagnetic"}, "notes_on_the_results": {"notes": ["No polarisation is given. It would be the change from a non-polar structure that lies halfway between the crystal and a copy with its whole polarisation reversed. No such structure was found in the crystal's own cell that the atoms could reach by moving directly, without colliding. A non-polar structure that leads to no such copy may still lie nearby. Each atom is taken straight to a nearby place of its kind in the reversed copy, so routes on which a group turns far, and most on which layers slide, aren't tried. Nor are those in which spins turn over, or electrons hop between atoms.", "The remaining notes are on the crystal's structure and ground state.", "Another structure of this formula, one built by analogy with a form of Sr₂MnMoO₆, in space group I4/m, lies 8 meV per atom below the crystal.", "The lowest calculated mixture of competing phases rests on the fitted energy of Mo, with which that metal's compounds are usually off by 0.1 eV for each of its atoms, and seldom by over 0.3. Alloys and other metal-rich compounds of Mo are left out in r²SCAN+U, and one of them might lower the mixture."]}}